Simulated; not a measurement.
{"material": "amorphous Si₀.₆Al₀.₄O₀.₄N₀.₉₃ on 4H-SiC", "family": "amorphous insulators on GaN and silicon carbide", "design": {"channel": "4H-SiC", "host": "Si", "guest": "Al", "share": 0.4, "nitrogen": 0.7}, "what": "one periodic stack of amorphous Si₀.₆Al₀.₄O₀.₄N₀.₉₃ and 4H-SiC(0001), with two interfaces", "formula": "Al22C120H24N58O24Si153", "method": "Quenched from the melt with the learned potential PET-MAD, and partly relaxed in r²SCAN with the channel's inner planes held. The barriers use this stack's line-up, HSE06 edges for the channel, and dielectric-dependent PBE0 edges for the vibrating glass. The channel is two mirrored halves, whose backs are capped with hydrogen and face each other across a gap.", "check_against_measurements": {"summary": "Barriers for holes were compared with 18 photoemission values from three groups, mostly of simple oxides on GaN. A change of insulator within one group's values was 0.63 eV off, against 1.03 eV for predicting no change, but among the metal oxides alone it was hardly better than predicting no change. Barriers for electrons failed the same check (1.6 eV off, no better than no change), and oxynitrides, the interface's own dipole and the other properties are unchecked.", "properties": {"barrier for holes": {"bar": "missed, with an error in a change of 0.63 eV, where 0.5 was allowed and predicting no change gives 1.03", "least_change_taken_as_resolved": "0.65 eV"}}, "failed": {"barrier for electrons": "an error in a change of 1.63 eV, against a bar of 0.50 and 1.60 for predicting no change"}}, "known_limit": "Against 12 measured cases on GaN and SiC, ten of this method's conduction edges were within about 0.8 eV, as often high as low. MgO's was about 3 eV too low, and that of an oxide of Al and Ti 1.5 eV too high. So a change in the barrier for electrons between insulators was no better than predicting none.", "caveats": ["By our own rule, a cell is partly crystallised if its cations' strongest Bragg peak is over half a perfect crystal's. Glassy ones have 0.15 to 0.4 of it, and some lie between.", "The hybrid's gaps of these glasses can miss those of real films by about 2 eV either way. Silica's is 9.9 eV against a measured 8.9 (Afanas'ev and Stesmans, 2000), and MgO's barriers on GaN are 2.3 eV for holes and 0.1 for electrons, against a measured 1.2 and 2.8 (Supardan and colleagues, 2019)."], "quench_ps": 13.8, "partly_crystallised": false, "strongest_bragg_peak_of_the_cations": 0.19, "barriers_ev": {"electrons": 1.889, "holes": 0.047}, "r2scan_gap_at_one_k_point_ev": 1.475, "largest_force_left_ev_angstrom": 0.041, "structure_from_learned_potential": {"lattice_angstrom": [[9.228, 5.328, 0.0], [-9.228, 5.328, 0.0], [0.0, 0.0, 45.49]], "sites_fractional": [["Si", 0.9985, 0.5029, 0.5994], ["Si", 0.1658, 0.8322, 0.599], ["Si", 0.9991, 0.999, 0.5997], ["Si", 0.1634, 0.3342, 0.6021], ["Si", 0.3277, 0.6656, 0.6046], ["Si", 0.331, 0.1674, 0.6002], ["Si", 0.4992, 0.5075, 0.604], ["Si", 0.6719, 0.8378, 0.6064], ["Si", 0.4953, 0.009, 0.608], ["Si", 0.6649, 0.3353, 0.6012], ["Si", 0.8346, 0.6675, 0.6004], ["Si", 0.8317, 0.1696, 0.6033], ["C", 0.1683, 0.6681, 0.5872], ["C", 0.3344, 0.002, 0.588], ["C", 0.1654, 0.1686, 0.5878], ["C", 0.3328, 0.5032, 0.5894], ["C", 0.5001, 0.8374, 0.5941], ["C", 0.498, 0.3375, 0.5892], ["C", 0.6675, 0.6723, 0.5894], ["C", 0.8314, 0.002, 0.5896], ["C", 0.664, 0.1673, 0.5901], ["C", 0.8309, 0.5001, 0.5872], ["C", 0.9986, 0.8319, 0.5864], ["C", 0.9958, 0.3328, 0.5878], ["Si", 0.1677, 0.6668, 0.5463], ["Si", 0.3348, 0.0005, 0.5468], ["Si", 0.1666, 0.1673, 0.5465], ["Si", 0.3336, 0.5009, 0.5476], ["Si", 0.5002, 0.8343, 0.549], ["Si", 0.4994, 0.3344, 0.5471], ["Si", 0.6665, 0.6685, 0.5474], ["Si", 0.8322, 1.0, 0.5473], ["Si", 0.6659, 0.1663, 0.5477], ["Si", 0.8327, 0.4997, 0.5462], ["Si", 0.9994, 0.8327, 0.5458], ["Si", 0.9987, 0.3324, 0.5467], ["C", 0.1667, 0.5, 0.5333], ["C", 0.3333, 0.8333, 0.5333], ["C", 0.1667, 1.0, 0.5333], ["C", 0.3333, 0.3333, 0.5333], ["C", 0.5, 0.6667, 0.5333], ["C", 0.5, 0.1667, 0.5333], ["C", 0.6667, 0.5, 0.5333], ["C", 0.8333, 0.8333, 0.5333], ["C", 0.6667, 1.0, 0.5333], ["C", 0.8333, 0.3333, 0.5333], ["C", 0.0, 0.6667, 0.5333], ["C", 0.0, 0.1667, 0.5333], ["Si", 0.1667, 0.5, 0.4917], ["Si", 0.3333, 0.8333, 0.4917], ["Si", 0.1667, 1.0, 0.4917], ["Si", 0.3333, 0.3333, 0.4917], ["Si", 0.5, 0.6667, 0.4917], ["Si", 0.5, 0.1667, 0.4917], ["Si", 0.6667, 0.5, 0.4917], ["Si", 0.8333, 0.8333, 0.4917], ["Si", 0.6667, 1.0, 0.4917], ["Si", 0.8333, 0.3333, 0.4917], ["Si", 0.0, 0.6667, 0.4917], ["Si", 0.0, 0.1667, 0.4917], ["C", 0.1667, 0.6667, 0.4779], ["C", 0.3333, 0.0, 0.4779], ["C", 0.1667, 0.1667, 0.4779], ["C", 0.3333, 0.5, 0.4779], ["C", 0.5, 0.8333, 0.4779], ["C", 0.5, 0.3333, 0.4779], ["C", 0.6667, 0.6667, 0.4779], ["C", 0.8333, 0.0, 0.4779], ["C", 0.6667, 0.1667, 0.4779], ["C", 0.8333, 0.5, 0.4779], ["C", 0.0, 0.8333, 0.4779], ["C", 0.0, 0.3333, 0.4779], ["Si", 0.1667, 0.6667, 0.4364], ["Si", 0.3333, 0.0, 0.4364], ["Si", 0.1667, 0.1667, 0.4364], ["Si", 0.3333, 0.5, 0.4364], ["Si", 0.5, 0.8333, 0.4364], ["Si", 0.5, 0.3333, 0.4364], ["Si", 0.6667, 0.6667, 0.4364], ["Si", 0.8333, 0.0, 0.4364], ["Si", 0.6667, 0.1667, 0.4364], ["Si", 0.8333, 0.5, 0.4364], ["Si", 0.0, 0.8333, 0.4364], ["Si", 0.0, 0.3333, 0.4364], ["C", 1.0, 0.5, 0.4227], ["C", 0.1667, 0.8333, 0.4227], ["C", 0.0, 0.0, 0.4227], ["C", 0.1667, 0.3333, 0.4227], ["C", 0.3333, 0.6667, 0.4227], ["C", 0.3333, 0.1667, 0.4227], ["C", 0.5, 0.5, 0.4227], ["C", 0.6667, 0.8333, 0.4227], ["C", 0.5, 1.0, 0.4227], ["C", 0.6667, 0.3333, 0.4227], ["C", 0.8333, 0.6667, 0.4227], ["C", 0.8333, 0.1667, 0.4227], ["Si", 1.0, 0.5, 0.381], ["Si", 0.1667, 0.8333, 0.381], ["Si", 0.0, 0.0, 0.381], ["Si", 0.1667, 0.3333, 0.381], ["Si", 0.3333, 0.6667, 0.381], ["Si", 0.3333, 0.1667, 0.381], ["Si", 0.5, 0.5, 0.381], ["Si", 0.6667, 0.8333, 0.381], ["Si", 0.5, 1.0, 0.381], ["Si", 0.6667, 0.3333, 0.381], ["Si", 0.8333, 0.6667, 0.381], ["Si", 0.8333, 0.1667, 0.381], ["C", 0.1667, 0.6667, 0.3672], ["C", 0.3333, 0.0, 0.3672], ["C", 0.1667, 0.1667, 0.3672], ["C", 0.3333, 0.5, 0.3672], ["C", 0.5, 0.8333, 0.3672], ["C", 0.5, 0.3333, 0.3672], ["C", 0.6667, 0.6667, 0.3672], ["C", 0.8333, 0.0, 0.3672], ["C", 0.6667, 0.1667, 0.3672], ["C", 0.8333, 0.5, 0.3672], ["C", 0.0, 0.8333, 0.3672], ["C", 0.0, 0.3333, 0.3672], ["H", 0.1667, 0.6667, 0.3436], ["H", 0.3333, 0.0, 0.3436], ["H", 0.1667, 0.1667, 0.3436], ["H", 0.3333, 0.5, 0.3436], ["H", 0.5, 0.8333, 0.3436], ["H", 0.5, 0.3333, 0.3436], ["H", 0.6667, 0.6667, 0.3436], ["H", 0.8333, 0.0, 0.3436], ["H", 0.6667, 0.1667, 0.3436], ["H", 0.8333, 0.5, 0.3436], ["H", 0.0, 0.8333, 0.3436], ["H", 0.0, 0.3333, 0.3436], ["Si", 0.0071, 0.5073, 0.9988], ["Si", 0.1693, 0.8413, 0.0026], ["Si", 0.0031, 0.003, 0.0033], ["Si", 0.1716, 0.3375, 0.0021], ["Si", 0.33, 0.6708, 0.9975], ["Si", 0.3385, 0.1727, 0.0028], ["Si", 0.5002, 0.5037, 0.001], ["Si", 0.6657, 0.8248, 0.999], ["Si", 0.5004, 0.0021, 0.9978], ["Si", 0.6719, 0.3325, 0.9969], ["Si", 0.829, 0.657, 0.9994], ["Si", 0.8401, 0.1686, 0.0001], ["C", 0.1684, 0.6717, 0.014], ["C", 0.3387, 0.0051, 0.0153], ["C", 0.1685, 0.1691, 0.0164], ["C", 0.3344, 0.5064, 0.0139], ["C", 0.5008, 0.8335, 0.0115], ["C", 0.5069, 0.3385, 0.0136], ["C", 0.6687, 0.6648, 0.0145], ["C", 0.832, 0.9976, 0.0131], ["C", 0.6695, 0.1658, 0.0117], ["C", 0.8369, 0.4976, 0.0131], ["C", 0.9958, 0.831, 0.0134], ["C", 0.0031, 0.3378, 0.0135], ["Si", 0.1672, 0.6672, 0.0554], ["Si", 0.335, 0.001, 0.056], ["Si", 0.167, 0.1672, 0.0568], ["Si", 0.3335, 0.5019, 0.0555], ["Si", 0.4997, 0.8331, 0.0543], ["Si", 0.502, 0.3346, 0.0553], ["Si", 0.6669, 0.666, 0.0557], ["Si", 0.8324, 0.9993, 0.0554], ["Si", 0.6667, 0.1665, 0.0545], ["Si", 0.8337, 0.4992, 0.0549], ["Si", 0.9987, 0.8323, 0.0556], ["Si", 0.0003, 0.3346, 0.0554], ["C", 0.1667, 0.5, 0.0691], ["C", 0.3333, 0.8333, 0.0691], ["C", 0.1667, 1.0, 0.0691], ["C", 0.3333, 0.3333, 0.0691], ["C", 0.5, 0.6667, 0.0691], ["C", 0.5, 0.1667, 0.0691], ["C", 0.6667, 0.5, 0.0691], ["C", 0.8333, 0.8333, 0.0691], ["C", 0.6667, 1.0, 0.0691], ["C", 0.8333, 0.3333, 0.0691], ["C", 0.0, 0.6667, 0.0691], ["C", 0.0, 0.1667, 0.0691], ["Si", 0.1667, 0.5, 0.1107], ["Si", 0.3333, 0.8333, 0.1107], ["Si", 0.1667, 1.0, 0.1107], ["Si", 0.3333, 0.3333, 0.1107], ["Si", 0.5, 0.6667, 0.1107], ["Si", 0.5, 0.1667, 0.1107], ["Si", 0.6667, 0.5, 0.1107], ["Si", 0.8333, 0.8333, 0.1107], ["Si", 0.6667, 1.0, 0.1107], ["Si", 0.8333, 0.3333, 0.1107], ["Si", 0.0, 0.6667, 0.1107], ["Si", 0.0, 0.1667, 0.1107], ["C", 0.1667, 0.6667, 0.1246], ["C", 0.3333, 0.0, 0.1246], ["C", 0.1667, 0.1667, 0.1246], ["C", 0.3333, 0.5, 0.1246], ["C", 0.5, 0.8333, 0.1246], ["C", 0.5, 0.3333, 0.1246], ["C", 0.6667, 0.6667, 0.1246], ["C", 0.8333, 0.0, 0.1246], ["C", 0.6667, 0.1667, 0.1246], ["C", 0.8333, 0.5, 0.1246], ["C", 0.0, 0.8333, 0.1246], ["C", 0.0, 0.3333, 0.1246], ["Si", 0.1667, 0.6667, 0.1661], ["Si", 0.3333, 0.0, 0.1661], ["Si", 0.1667, 0.1667, 0.1661], ["Si", 0.3333, 0.5, 0.1661], ["Si", 0.5, 0.8333, 0.1661], ["Si", 0.5, 0.3333, 0.1661], ["Si", 0.6667, 0.6667, 0.1661], ["Si", 0.8333, 0.0, 0.1661], ["Si", 0.6667, 0.1667, 0.1661], ["Si", 0.8333, 0.5, 0.1661], ["Si", 0.0, 0.8333, 0.1661], ["Si", 0.0, 0.3333, 0.1661], ["C", 1.0, 0.5, 0.1798], ["C", 0.1667, 0.8333, 0.1798], ["C", 0.0, 0.0, 0.1798], ["C", 0.1667, 0.3333, 0.1798], ["C", 0.3333, 0.6667, 0.1798], ["C", 0.3333, 0.1667, 0.1798], ["C", 0.5, 0.5, 0.1798], ["C", 0.6667, 0.8333, 0.1798], ["C", 0.5, 1.0, 0.1798], ["C", 0.6667, 0.3333, 0.1798], ["C", 0.8333, 0.6667, 0.1798], ["C", 0.8333, 0.1667, 0.1798], ["Si", 1.0, 0.5, 0.2214], ["Si", 0.1667, 0.8333, 0.2214], ["Si", 0.0, 0.0, 0.2214], ["Si", 0.1667, 0.3333, 0.2214], ["Si", 0.3333, 0.6667, 0.2214], ["Si", 0.3333, 0.1667, 0.2214], ["Si", 0.5, 0.5, 0.2214], ["Si", 0.6667, 0.8333, 0.2214], ["Si", 0.5, 1.0, 0.2214], ["Si", 0.6667, 0.3333, 0.2214], ["Si", 0.8333, 0.6667, 0.2214], ["Si", 0.8333, 0.1667, 0.2214], ["C", 0.1667, 0.6667, 0.2353], ["C", 0.3333, 0.0, 0.2353], ["C", 0.1667, 0.1667, 0.2353], ["C", 0.3333, 0.5, 0.2353], ["C", 0.5, 0.8333, 0.2353], ["C", 0.5, 0.3333, 0.2353], ["C", 0.6667, 0.6667, 0.2353], ["C", 0.8333, 0.0, 0.2353], ["C", 0.6667, 0.1667, 0.2353], ["C", 0.8333, 0.5, 0.2353], ["C", 0.0, 0.8333, 0.2353], ["C", 0.0, 0.3333, 0.2353], ["H", 0.1667, 0.6667, 0.2588], ["H", 0.3333, 0.0, 0.2588], ["H", 0.1667, 0.1667, 0.2588], ["H", 0.3333, 0.5, 0.2588], ["H", 0.5, 0.8333, 0.2588], ["H", 0.5, 0.3333, 0.2588], ["H", 0.6667, 0.6667, 0.2588], ["H", 0.8333, 0.0, 0.2588], ["H", 0.6667, 0.1667, 0.2588], ["H", 0.8333, 0.5, 0.2588], ["H", 0.0, 0.8333, 0.2588], ["H", 0.0, 0.3333, 0.2588], ["N", 0.9721, 0.5857, 0.716], ["Si", 0.2197, 0.8006, 0.807], ["O", 0.9542, 0.5345, 0.859], ["N", 0.697, 0.855, 0.6477], ["N", 0.2699, 0.7895, 0.7695], ["N", 0.2051, 0.9642, 0.8074], ["N", 0.6448, 0.517, 0.9163], ["Al", 0.1212, 0.6289, 0.7447], ["N", 0.14, 0.1393, 0.7265], ["Al", 0.8648, 0.5779, 0.7537], ["N", 0.5055, 0.2864, 0.7961], ["O", 0.6907, 0.0428, 0.9164], ["N", 0.6135, 0.1426, 0.753], ["N", 0.4526, 0.255, 0.7035], ["N", 0.1781, 0.33, 0.964], ["Si", 0.5248, 0.1692, 0.8668], ["O", 0.5147, 0.8317, 0.75], ["N", 0.377, 0.3751, 0.7529], ["N", 0.035, 0.1703, 0.9152], ["N", 0.2483, 0.2466, 0.811], ["Si", 0.511, 0.3501, 0.899], ["N", 0.4041, 0.5128, 0.8431], ["N", 0.4981, 0.3231, 0.8609], ["Al", 0.998, 0.2355, 0.6638], ["N", 0.1483, 0.3439, 0.6387], ["O", 0.5955, 0.7429, 0.7049], ["Si", 0.1532, 0.6035, 0.9364], ["N", 0.1765, 0.0187, 0.9159], ["Si", 0.9235, 0.4055, 0.7054], ["N", 0.7969, 0.9582, 0.7478], ["O", 0.4966, 0.0129, 0.8002], ["N", 0.3082, 0.7434, 0.8321], ["N", 0.1158, 0.4301, 0.8244], ["Si", 0.9567, 0.4452, 0.8886], ["N", 0.9075, 0.7495, 0.9097], ["Al", 0.8293, 0.2179, 0.8402], ["N", 0.0766, 0.2857, 0.7721], ["Si", 0.3212, 0.1535, 0.7914], ["Al", 0.6137, 0.1501, 0.9348], ["N", 0.5599, 0.2186, 0.9035], ["Al", 0.9192, 0.3247, 0.7697], ["O", 0.6622, 0.3538, 0.6375], ["O", 0.294, 0.639, 0.641], ["Si", 0.0245, 0.184, 0.9507], ["Si", 0.6274, 0.3913, 0.7107], ["Al", 0.5954, 0.6697, 0.6715], ["O", 0.9356, 0.1384, 0.8254], ["Si", 0.8752, 0.9265, 0.6636], ["Si", 0.5431, 0.4338, 0.773], ["O", 0.4863, 0.852, 0.8766], ["Si", 0.3223, 0.8564, 0.9484], ["N", 0.1816, 0.8734, 0.9656], ["Al", 0.7482, 0.8655, 0.7838], ["N", 0.3452, 0.3216, 0.9137], ["Si", 0.139, 0.493, 0.6511], ["N", 0.3265, 0.1832, 0.9653], ["Al", 0.5168, 0.9232, 0.8328], ["N", 0.9809, 0.5161, 0.7711], ["Si", 0.3481, 0.3269, 0.8447], ["N", 0.8939, 0.2818, 0.8765], ["Si", 0.6362, 0.8923, 0.8943], ["Si", 0.1848, 0.1733, 0.9001], ["O", 0.8244, 0.6444, 0.6369], ["N", 0.3078, 0.6902, 0.9591], ["N", 0.757, 0.6803, 0.8551], ["O", 0.6631, 0.7877, 0.9637], ["N", 0.6705, 0.4663, 0.7457], ["Al", 0.2111, 0.014, 0.8491], ["O", 0.8256, 0.1591, 0.6409], ["Si", 0.6717, 0.5012, 0.6497], ["Al", 0.4292, 0.9924, 0.7623], ["O", 0.6202, 0.5867, 0.7922], ["N", 0.9033, 0.8877, 0.8058], ["O", 0.8669, 0.4697, 0.915], ["Si", 0.0931, 0.2651, 0.8101], ["Si", 0.256, 0.4346, 0.7612], ["O", 0.8761, 0.169, 0.9642], ["Al", 0.8703, 0.1285, 0.8956], ["N", 0.3488, 0.5755, 0.7879], ["N", 0.4823, 0.5027, 0.9629], ["Si", 0.7489, 0.6868, 0.8929], ["N", 0.528, 0.5249, 0.6418], ["Al", 0.2986, 0.8285, 0.8723], ["O", 0.8021, 0.62, 0.9635], ["Al", 0.598, 0.6407, 0.8289], ["Si", 0.0132, 0.8351, 0.7932], ["Si", 0.2942, 0.5651, 0.8243], ["O", 0.638, 0.1257, 0.8484], ["N", 0.7356, 0.3201, 0.6999], ["N", 0.0068, 0.9811, 0.6367], ["Si", 0.3243, 0.2128, 0.7327], ["N", 0.788, 0.9671, 0.8737], ["Si", 0.1859, 0.0245, 0.9523], ["Al", 0.653, 0.0196, 0.6614], ["N", 0.6371, 0.843, 0.8186], ["Al", 0.8915, 0.6636, 0.692], ["N", 0.8927, 0.2628, 0.7304], ["O", 0.1614, 0.8395, 0.6349], ["N", 0.6933, 0.5429, 0.686], ["Al", 0.825, 0.9317, 0.8373], ["N", 0.11, 0.8359, 0.8673], ["O", 0.0118, 0.5157, 0.635], ["N", 0.2125, 0.0058, 0.6833], ["Al", 0.411, 0.1234, 0.6716], ["N", 0.2158, 0.779, 0.916], ["N", 0.6241, 0.7355, 0.9085], ["Si", 0.6491, 0.8883, 0.7247], ["O", 0.1127, 0.5017, 0.9074], ["N", 0.5013, 0.0352, 0.646], ["N", 0.6854, 0.3262, 0.9592], ["Al", 0.9715, 0.1374, 0.7382], ["Al", 0.9413, 0.6923, 0.8513], ["N", 0.2502, 0.5628, 0.7375], ["O", 0.03, 0.0291, 0.9658], ["O", 0.9668, 0.7683, 0.7601], ["Al", 0.6258, 0.2074, 0.7918], ["Si", 0.7047, 0.1725, 0.7222], ["N", 0.2024, 0.1763, 0.8638], ["Si", 0.0722, 0.0174, 0.6994], ["N", 0.3233, 0.0898, 0.7569], ["N", 0.4834, 0.9993, 0.9595], ["N", 0.0478, 0.4102, 0.6824], ["Si", 0.7631, 0.4845, 0.9388], ["N", 0.9271, 0.8421, 0.6895], ["O", 0.3094, 0.1377, 0.6367], ["N", 0.0286, 0.7006, 0.8136], ["N", 0.3774, 0.0146, 0.8583], ["Si", 0.3638, 0.6954, 0.7619], ["Si", 0.6038, 0.6456, 0.9407], ["Si", 0.082, 0.8399, 0.9038], ["O", 0.0251, 0.5265, 0.9623], ["N", 0.8168, 0.304, 0.8058], ["Si", 0.3395, 0.3422, 0.9504], ["Al", 0.9792, 0.4968, 0.8136], ["N", 0.9518, 0.0789, 0.6857], ["Si", 0.1588, 0.9787, 0.6485], ["N", 0.6504, 0.0183, 0.7017]]}, "structure_after_r2scan": {"lattice_angstrom": [[9.228, 5.328, 0.0], [-9.228, 5.328, 0.0], [0.0, 0.0, 45.49]], "sites_fractional": [["Si", 0.9979, 0.501, 0.5995], ["Si", 0.165, 0.8301, 0.599], ["Si", 0.9986, 0.9965, 0.5997], ["Si", 0.1627, 0.3322, 0.6022], ["Si", 0.3265, 0.6628, 0.6047], ["Si", 0.3301, 0.1646, 0.6005], ["Si", 0.499, 0.505, 0.6041], ["Si", 0.6713, 0.8352, 0.6064], ["Si", 0.4947, 0.0065, 0.6082], ["Si", 0.6648, 0.3336, 0.6013], ["Si", 0.8338, 0.665, 0.6003], ["Si", 0.8316, 0.1678, 0.6033], ["C", 0.1676, 0.6663, 0.5871], ["C", 0.3338, 0.9999, 0.588], ["C", 0.1651, 0.1668, 0.5879], ["C", 0.3324, 0.5011, 0.5894], ["C", 0.4992, 0.8349, 0.5943], ["C", 0.4971, 0.3347, 0.5892], ["C", 0.667, 0.6702, 0.5892], ["C", 0.8311, 0.0003, 0.5895], ["C", 0.6639, 0.1656, 0.5902], ["C", 0.8307, 0.4983, 0.5871], ["C", 0.9979, 0.8297, 0.5863], ["C", 0.9955, 0.3313, 0.5877], ["Si", 0.1676, 0.6666, 0.5464], ["Si", 0.3347, 0.0001, 0.547], ["Si", 0.1666, 0.1672, 0.5467], ["Si", 0.3336, 0.5005, 0.5477], ["Si", 0.4999, 0.8337, 0.5491], ["Si", 0.4991, 0.3338, 0.5473], ["Si", 0.6665, 0.6681, 0.5475], ["Si", 0.8322, 0.9996, 0.5475], ["Si", 0.6659, 0.1661, 0.5479], ["Si", 0.8328, 0.4994, 0.5463], ["Si", 0.9992, 0.8321, 0.5459], ["Si", 0.9985, 0.3322, 0.5468], ["C", 0.1667, 0.5, 0.5333], ["C", 0.3333, 0.8333, 0.5333], ["C", 0.1667, 1.0, 0.5333], ["C", 0.3333, 0.3333, 0.5333], ["C", 0.5, 0.6667, 0.5333], ["C", 0.5, 0.1667, 0.5333], ["C", 0.6667, 0.5, 0.5333], ["C", 0.8333, 0.8333, 0.5333], ["C", 0.6667, 1.0, 0.5333], ["C", 0.8333, 0.3333, 0.5333], ["C", 0.0, 0.6667, 0.5333], ["C", 0.0, 0.1667, 0.5333], ["Si", 0.1667, 0.5, 0.4917], ["Si", 0.3333, 0.8333, 0.4917], ["Si", 0.1667, 1.0, 0.4917], ["Si", 0.3333, 0.3333, 0.4917], ["Si", 0.5, 0.6667, 0.4917], ["Si", 0.5, 0.1667, 0.4917], ["Si", 0.6667, 0.5, 0.4917], ["Si", 0.8333, 0.8333, 0.4917], ["Si", 0.6667, 1.0, 0.4917], ["Si", 0.8333, 0.3333, 0.4917], ["Si", 0.0, 0.6667, 0.4917], ["Si", 0.0, 0.1667, 0.4917], ["C", 0.1667, 0.6667, 0.4779], ["C", 0.3333, 0.0, 0.4779], ["C", 0.1667, 0.1667, 0.4779], ["C", 0.3333, 0.5, 0.4779], ["C", 0.5, 0.8333, 0.4779], ["C", 0.5, 0.3333, 0.4779], ["C", 0.6667, 0.6667, 0.4779], ["C", 0.8333, 0.0, 0.4779], ["C", 0.6667, 0.1667, 0.4779], ["C", 0.8333, 0.5, 0.4779], ["C", 0.0, 0.8333, 0.4779], ["C", 0.0, 0.3333, 0.4779], ["Si", 0.1667, 0.6667, 0.4364], ["Si", 0.3333, 0.0, 0.4364], ["Si", 0.1667, 0.1667, 0.4364], ["Si", 0.3333, 0.5, 0.4364], ["Si", 0.5, 0.8333, 0.4364], ["Si", 0.5, 0.3333, 0.4364], ["Si", 0.6667, 0.6667, 0.4364], ["Si", 0.8333, 0.0, 0.4364], ["Si", 0.6667, 0.1667, 0.4364], ["Si", 0.8333, 0.5, 0.4364], ["Si", 0.0, 0.8333, 0.4364], ["Si", 0.0, 0.3333, 0.4364], ["C", 1.0, 0.5, 0.4227], ["C", 0.1667, 0.8333, 0.4227], ["C", 0.0, 0.0, 0.4227], ["C", 0.1667, 0.3333, 0.4227], ["C", 0.3333, 0.6667, 0.4227], ["C", 0.3333, 0.1667, 0.4227], ["C", 0.5, 0.5, 0.4227], ["C", 0.6667, 0.8333, 0.4227], ["C", 0.5, 1.0, 0.4227], ["C", 0.6667, 0.3333, 0.4227], ["C", 0.8333, 0.6667, 0.4227], ["C", 0.8333, 0.1667, 0.4227], ["Si", 1.0, 0.5, 0.381], ["Si", 0.1667, 0.8333, 0.381], ["Si", 0.0, 0.0, 0.381], ["Si", 0.1667, 0.3333, 0.381], ["Si", 0.3333, 0.6667, 0.381], ["Si", 0.3333, 0.1667, 0.381], ["Si", 0.5, 0.5, 0.381], ["Si", 0.6667, 0.8333, 0.381], ["Si", 0.5, 1.0, 0.381], ["Si", 0.6667, 0.3333, 0.381], ["Si", 0.8333, 0.6667, 0.381], ["Si", 0.8333, 0.1667, 0.381], ["C", 0.1667, 0.6667, 0.3672], ["C", 0.3333, 0.0, 0.3672], ["C", 0.1667, 0.1667, 0.3672], ["C", 0.3333, 0.5, 0.3672], ["C", 0.5, 0.8333, 0.3672], ["C", 0.5, 0.3333, 0.3672], ["C", 0.6667, 0.6667, 0.3672], ["C", 0.8333, 0.0, 0.3672], ["C", 0.6667, 0.1667, 0.3672], ["C", 0.8333, 0.5, 0.3672], ["C", 0.0, 0.8333, 0.3672], ["C", 0.0, 0.3333, 0.3672], ["H", 0.1667, 0.6667, 0.3436], ["H", 0.3333, 0.0, 0.3436], ["H", 0.1667, 0.1667, 0.3436], ["H", 0.3333, 0.5, 0.3436], ["H", 0.5, 0.8333, 0.3436], ["H", 0.5, 0.3333, 0.3436], ["H", 0.6667, 0.6667, 0.3436], ["H", 0.8333, 0.0, 0.3436], ["H", 0.6667, 0.1667, 0.3436], ["H", 0.8333, 0.5, 0.3436], ["H", 0.0, 0.8333, 0.3436], ["H", 0.0, 0.3333, 0.3436], ["Si", 0.006, 0.5056, 0.9988], ["Si", 0.1682, 0.8393, 0.0025], ["Si", 0.0022, 0.001, 0.0032], ["Si", 0.1703, 0.3353, 0.0019], ["Si", 0.3294, 0.6685, 0.9977], ["Si", 0.3374, 0.1706, 0.0027], ["Si", 0.4992, 0.5015, 0.001], ["Si", 0.6651, 0.8231, 0.9989], ["Si", 0.4996, 0.9999, 0.9977], ["Si", 0.6719, 0.3304, 0.9968], ["Si", 0.8273, 0.655, 0.9994], ["Si", 0.8396, 0.1669, 1.0], ["C", 0.1678, 0.67, 0.0141], ["C", 0.338, 0.0033, 0.0153], ["C", 0.1674, 0.1672, 0.0164], ["C", 0.3334, 0.504, 0.014], ["C", 0.5006, 0.832, 0.0116], ["C", 0.5062, 0.3366, 0.0136], ["C", 0.6675, 0.663, 0.0146], ["C", 0.8314, 0.9959, 0.0131], ["C", 0.6691, 0.1639, 0.0118], ["C", 0.8362, 0.4963, 0.0132], ["C", 0.9946, 0.8291, 0.0134], ["C", 0.0024, 0.3364, 0.0135], ["Si", 0.167, 0.6669, 0.0553], ["Si", 0.335, 0.0008, 0.0559], ["Si", 0.1668, 0.1669, 0.0566], ["Si", 0.3332, 0.5014, 0.0554], ["Si", 0.4996, 0.8327, 0.0542], ["Si", 0.502, 0.3342, 0.0551], ["Si", 0.6667, 0.6656, 0.0556], ["Si", 0.8321, 0.9988, 0.0553], ["Si", 0.6666, 0.166, 0.0544], ["Si", 0.8336, 0.4989, 0.0548], ["Si", 0.9982, 0.8318, 0.0555], ["Si", 0.0002, 0.3344, 0.0552], ["C", 0.1667, 0.5, 0.0691], ["C", 0.3333, 0.8333, 0.0691], ["C", 0.1667, 1.0, 0.0691], ["C", 0.3333, 0.3333, 0.0691], ["C", 0.5, 0.6667, 0.0691], ["C", 0.5, 0.1667, 0.0691], ["C", 0.6667, 0.5, 0.0691], ["C", 0.8333, 0.8333, 0.0691], ["C", 0.6667, 1.0, 0.0691], ["C", 0.8333, 0.3333, 0.0691], ["C", 0.0, 0.6667, 0.0691], ["C", 0.0, 0.1667, 0.0691], ["Si", 0.1667, 0.5, 0.1107], ["Si", 0.3333, 0.8333, 0.1107], ["Si", 0.1667, 1.0, 0.1107], ["Si", 0.3333, 0.3333, 0.1107], ["Si", 0.5, 0.6667, 0.1107], ["Si", 0.5, 0.1667, 0.1107], ["Si", 0.6667, 0.5, 0.1107], ["Si", 0.8333, 0.8333, 0.1107], ["Si", 0.6667, 1.0, 0.1107], ["Si", 0.8333, 0.3333, 0.1107], ["Si", 0.0, 0.6667, 0.1107], ["Si", 0.0, 0.1667, 0.1107], ["C", 0.1667, 0.6667, 0.1246], ["C", 0.3333, 0.0, 0.1246], ["C", 0.1667, 0.1667, 0.1246], ["C", 0.3333, 0.5, 0.1246], ["C", 0.5, 0.8333, 0.1246], ["C", 0.5, 0.3333, 0.1246], ["C", 0.6667, 0.6667, 0.1246], ["C", 0.8333, 0.0, 0.1246], ["C", 0.6667, 0.1667, 0.1246], ["C", 0.8333, 0.5, 0.1246], ["C", 0.0, 0.8333, 0.1246], ["C", 0.0, 0.3333, 0.1246], ["Si", 0.1667, 0.6667, 0.1661], ["Si", 0.3333, 0.0, 0.1661], ["Si", 0.1667, 0.1667, 0.1661], ["Si", 0.3333, 0.5, 0.1661], ["Si", 0.5, 0.8333, 0.1661], ["Si", 0.5, 0.3333, 0.1661], ["Si", 0.6667, 0.6667, 0.1661], ["Si", 0.8333, 0.0, 0.1661], ["Si", 0.6667, 0.1667, 0.1661], ["Si", 0.8333, 0.5, 0.1661], ["Si", 0.0, 0.8333, 0.1661], ["Si", 0.0, 0.3333, 0.1661], ["C", 1.0, 0.5, 0.1798], ["C", 0.1667, 0.8333, 0.1798], ["C", 0.0, 0.0, 0.1798], ["C", 0.1667, 0.3333, 0.1798], ["C", 0.3333, 0.6667, 0.1798], ["C", 0.3333, 0.1667, 0.1798], ["C", 0.5, 0.5, 0.1798], ["C", 0.6667, 0.8333, 0.1798], ["C", 0.5, 1.0, 0.1798], ["C", 0.6667, 0.3333, 0.1798], ["C", 0.8333, 0.6667, 0.1798], ["C", 0.8333, 0.1667, 0.1798], ["Si", 1.0, 0.5, 0.2214], ["Si", 0.1667, 0.8333, 0.2214], ["Si", 0.0, 0.0, 0.2214], ["Si", 0.1667, 0.3333, 0.2214], ["Si", 0.3333, 0.6667, 0.2214], ["Si", 0.3333, 0.1667, 0.2214], ["Si", 0.5, 0.5, 0.2214], ["Si", 0.6667, 0.8333, 0.2214], ["Si", 0.5, 1.0, 0.2214], ["Si", 0.6667, 0.3333, 0.2214], ["Si", 0.8333, 0.6667, 0.2214], ["Si", 0.8333, 0.1667, 0.2214], ["C", 0.1667, 0.6667, 0.2353], ["C", 0.3333, 0.0, 0.2353], ["C", 0.1667, 0.1667, 0.2353], ["C", 0.3333, 0.5, 0.2353], ["C", 0.5, 0.8333, 0.2353], ["C", 0.5, 0.3333, 0.2353], ["C", 0.6667, 0.6667, 0.2353], ["C", 0.8333, 0.0, 0.2353], ["C", 0.6667, 0.1667, 0.2353], ["C", 0.8333, 0.5, 0.2353], ["C", 0.0, 0.8333, 0.2353], ["C", 0.0, 0.3333, 0.2353], ["H", 0.1667, 0.6667, 0.2588], ["H", 0.3333, 0.0, 0.2588], ["H", 0.1667, 0.1667, 0.2588], ["H", 0.3333, 0.5, 0.2588], ["H", 0.5, 0.8333, 0.2588], ["H", 0.5, 0.3333, 0.2588], ["H", 0.6667, 0.6667, 0.2588], ["H", 0.8333, 0.0, 0.2588], ["H", 0.6667, 0.1667, 0.2588], ["H", 0.8333, 0.5, 0.2588], ["H", 0.0, 0.8333, 0.2588], ["H", 0.0, 0.3333, 0.2588], ["N", 0.97, 0.58, 0.7169], ["Si", 0.2191, 0.7945, 0.8074], ["O", 0.9547, 0.5277, 0.8588], ["N", 0.6958, 0.8512, 0.6476], ["N", 0.2674, 0.7821, 0.7702], ["N", 0.2038, 0.9576, 0.808], ["N", 0.6432, 0.5112, 0.9166], ["Al", 0.1194, 0.6224, 0.7453], ["N", 0.1378, 0.1351, 0.7268], ["Al", 0.8639, 0.5718, 0.7549], ["N", 0.5042, 0.2807, 0.7965], ["O", 0.6891, 0.0355, 0.9167], ["N", 0.6108, 0.1354, 0.7535], ["N", 0.4502, 0.2486, 0.7039], ["N", 0.1768, 0.3272, 0.9638], ["Si", 0.5227, 0.1621, 0.8672], ["O", 0.5087, 0.8275, 0.7494], ["N", 0.3764, 0.3695, 0.7533], ["N", 0.0345, 0.1662, 0.9151], ["N", 0.247, 0.2405, 0.8111], ["Si", 0.5103, 0.3444, 0.8991], ["N", 0.4044, 0.507, 0.8433], ["N", 0.4962, 0.3157, 0.8612], ["Al", 0.9966, 0.2327, 0.6642], ["N", 0.1454, 0.3407, 0.6388], ["O", 0.5947, 0.7374, 0.7052], ["Si", 0.1523, 0.5999, 0.9364], ["N", 0.1757, 0.0145, 0.9159], ["Si", 0.9215, 0.4002, 0.7062], ["N", 0.7942, 0.9486, 0.7485], ["O", 0.4941, 0.0056, 0.8008], ["N", 0.3077, 0.7375, 0.8325], ["N", 0.1162, 0.4247, 0.8248], ["Si", 0.9557, 0.4394, 0.8887], ["N", 0.9049, 0.7477, 0.9112], ["Al", 0.8259, 0.2129, 0.8406], ["N", 0.0753, 0.2789, 0.7727], ["Si", 0.3201, 0.1469, 0.7917], ["Al", 0.614, 0.1454, 0.9349], ["N", 0.5607, 0.2142, 0.9037], ["Al", 0.9188, 0.3195, 0.7703], ["O", 0.6628, 0.3531, 0.6375], ["O", 0.2917, 0.6345, 0.6409], ["Si", 0.0237, 0.1811, 0.9504], ["Si", 0.6252, 0.3843, 0.7111], ["Al", 0.594, 0.6663, 0.6716], ["O", 0.9341, 0.1345, 0.826], ["Si", 0.8747, 0.923, 0.6634], ["Si", 0.5422, 0.4278, 0.7734], ["O", 0.4848, 0.8461, 0.877], ["Si", 0.3207, 0.8524, 0.9485], ["N", 0.1818, 0.8719, 0.9656], ["Al", 0.7454, 0.8503, 0.7841], ["N", 0.3449, 0.3174, 0.9136], ["Si", 0.1366, 0.4893, 0.6515], ["N", 0.3249, 0.181, 0.9652], ["Al", 0.5164, 0.9153, 0.8329], ["N", 0.9803, 0.51, 0.7718], ["Si", 0.3478, 0.3212, 0.8447], ["N", 0.8906, 0.2751, 0.8771], ["Si", 0.6347, 0.885, 0.8945], ["Si", 0.1843, 0.169, 0.8999], ["O", 0.8225, 0.6416, 0.6366], ["N", 0.3061, 0.6865, 0.9593], ["N", 0.7545, 0.6665, 0.8559], ["O", 0.6629, 0.7848, 0.9639], ["N", 0.6698, 0.4608, 0.7461], ["Al", 0.2084, 0.0062, 0.8496], ["O", 0.8249, 0.1557, 0.6408], ["Si", 0.6722, 0.4995, 0.6501], ["Al", 0.4281, 0.9844, 0.7628], ["O", 0.6219, 0.583, 0.7924], ["N", 0.9027, 0.8821, 0.8066], ["O", 0.8684, 0.47, 0.9147], ["Si", 0.0923, 0.2599, 0.8107], ["Si", 0.2547, 0.428, 0.7616], ["O", 0.8762, 0.1665, 0.9642], ["Al", 0.8681, 0.1213, 0.8958], ["N", 0.348, 0.5701, 0.7881], ["N", 0.4808, 0.4997, 0.9629], ["Si", 0.7484, 0.6811, 0.8933], ["N", 0.5284, 0.523, 0.6418], ["Al", 0.2974, 0.8224, 0.8726], ["O", 0.7955, 0.6143, 0.9636], ["Al", 0.5994, 0.6345, 0.8298], ["Si", 0.0131, 0.83, 0.7942], ["Si", 0.2948, 0.5597, 0.8246], ["O", 0.6352, 0.1179, 0.8488], ["N", 0.734, 0.3138, 0.7003], ["N", 0.0058, 0.9762, 0.6365], ["Si", 0.3219, 0.2056, 0.7333], ["N", 0.7864, 0.9599, 0.8738], ["Si", 0.1856, 0.0219, 0.9521], ["Al", 0.6519, 0.016, 0.6619], ["N", 0.6365, 0.8352, 0.8189], ["Al", 0.8877, 0.6602, 0.6943], ["N", 0.8918, 0.2568, 0.731], ["O", 0.1611, 0.8364, 0.6348], ["N", 0.6919, 0.5376, 0.6864], ["Al", 0.8256, 0.9334, 0.8369], ["N", 0.1058, 0.8279, 0.8677], ["O", 0.0107, 0.5123, 0.635], ["N", 0.2099, 0.0014, 0.6835], ["Al", 0.4086, 0.1182, 0.6719], ["N", 0.2146, 0.7741, 0.9162], ["N", 0.6223, 0.7287, 0.9088], ["Si", 0.6479, 0.8828, 0.7251], ["O", 0.111, 0.4958, 0.9079], ["N", 0.5009, 0.0326, 0.6462], ["N", 0.6882, 0.3224, 0.9592], ["Al", 0.9703, 0.1307, 0.7399], ["Al", 0.9383, 0.6841, 0.8511], ["N", 0.2471, 0.5555, 0.738], ["O", 0.0293, 0.0264, 0.9656], ["O", 0.9638, 0.7622, 0.7612], ["Al", 0.6239, 0.2004, 0.7922], ["Si", 0.7033, 0.1665, 0.7228], ["N", 0.2008, 0.1697, 0.8636], ["Si", 0.0695, 0.0136, 0.6997], ["N", 0.32, 0.0816, 0.7574], ["N", 0.482, 0.9955, 0.9595], ["N", 0.0456, 0.4074, 0.6826], ["Si", 0.7623, 0.4799, 0.9386], ["N", 0.9259, 0.8379, 0.6892], ["O", 0.3076, 0.1335, 0.6369], ["N", 0.0281, 0.6943, 0.814], ["N", 0.3743, 0.0083, 0.8593], ["Si", 0.3613, 0.6891, 0.7621], ["Si", 0.6062, 0.6413, 0.9411], ["Si", 0.0784, 0.835, 0.904], ["O", 0.0237, 0.5247, 0.9624], ["N", 0.8151, 0.2969, 0.806], ["Si", 0.3383, 0.3396, 0.9502], ["Al", 0.9793, 0.4909, 0.8142], ["N", 0.9518, 0.075, 0.6852], ["Si", 0.1563, 0.9734, 0.6488], ["N", 0.6502, 0.013, 0.7021]]}, "definitions": "The barrier for holes is the channel's valence edge less the insulator's, and that for electrons is the insulator's conduction edge less the channel's. By our own rule, the glass's valence edge passes over one filled level for every 20 anions, which in oxides usually puts it 0.2 to 0.7 eV under the highest, and with nitrogen can put it further. Its conduction edge passes over up to as many empty levels that are spread over fewer than ten atoms.", "run_times": ["r²SCAN and HSE06 on the channel's crystal (8 atoms): 8 s on 16 vCPUs (Intel Xeon).", "melt, quench and vibrations of the glass with PET-MAD, 6 runs (133 atoms): 3,503 to 4,142 s each on 4 vCPUs (AMD EPYC).", "r²SCAN relaxation of the glass in the DFT code, 5 runs (133 atoms): 135 to 203 s each on 16 vCPUs (Intel Xeon).", "levels of the glass in the DFT code, once with HSE06 and twice with dielectric-dependent PBE0, 5 runs (133 atoms): 244 to 558 s each on 16 vCPUs (Intel Xeon).", "r²SCAN relaxation of the glass in the DFT code, with no result: 449 s on 16 vCPUs (Intel Xeon).", "melt and quench of the insulator on the channel with PET-MAD, 10 runs (305 atoms): 1,590 to 4,075 s each on 16 vCPUs (AMD EPYC).", "r²SCAN relaxation of the stack in the DFT code, 10 runs (401 atoms): 188 to 336 s each on 16 vCPUs (Intel Xeon)."]}